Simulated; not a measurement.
{"formula": "YAu2Al", "space_group": "R-3m", "property": "electric field gradients and quadrupole couplings", "method": {"name": "r²SCAN", "program": "dft", "known_error": "These runs use's own PAW data, which differ from the ground state's."}, "notes": ["The gradients are for atoms at rest. Vzz is the tensor's principal value of largest size. A coupling is the size of eQVzz/h, for the isotope's tabulated quadrupole moment Q (Stone, IAEA, INDC(NDS)-0833, 2021).", "Spin–orbit coupling is left out, which can move the gradients at and beside Au. In our tests it moved some heavy elements' by next to nothing, and Bi's in Bi₂Se₃ by over half."], "caution": "Some of these results are doubtful; see the notes after them.", "values": {"sites": {"Y": {"Vzz_1e21_V_per_m2": -1.36, "asymmetry": 0.0}, "Au": {"Vzz_1e21_V_per_m2": 15.4, "asymmetry": 0.0, "Vzz_axis": "along c", "isotope": "197Au", "quadrupole_coupling_size_MHz": 204, "highest_NQR_line_MHz": 102}, "Al": {"Vzz_1e21_V_per_m2": 2.9, "asymmetry": 0.0, "isotope": "27Al", "quadrupole_coupling_size_MHz": 10.3, "highest_NQR_line_MHz": 3.09}}}, "structure": {"cell": {"a": 4.484, "c": 13.951}, "sites": [["Y", "3a", 0, 0, 0], ["Au", "6c", 0, 0, 0.2197], ["Al", "3b", 0, 0, 0.5]], "relaxed_in": "r²SCAN", "starting_structure": "a calculated one from the Alexandria database"}, "ground_state": {"method": "r²SCAN", "program": "dft", "energy_above_hull_meV_per_atom": 71, "magnetic_order": "none"}, "notes_on_the_results": {"notes": ["By Löwdin's projections in the DFT code, Au's d orbitals hold 9.60 electrons, and dxy + dx²−y² − (dxz + dyz)/2 − dz² is −0.03, with z along the axis of Vzz. These counts move charge from anions to cations, so they compare only between sites with like neighbours, and to about 0.03 electron. A positive imbalance makes Vzz more positive, but uneven p orbitals, which aren't counted, often outweigh it.", "The gradient at Au is less sure than the known error says. Those of linear gold(I) were 11 to 38% too small, and those of square-planar gold(III) up to 1.9 mm/s off, most of all where the measured one is near zero.", "At Y and Al, a coarser mesh of k-points may change the gradient by up to a quarter, or by 0.04 × 10²¹ V/m² where it is small.", "The remaining notes are on the crystal's structure and ground state.", "Another structure of this formula, one from Alexandria in space group P6_3/mmc, lies 55 meV per atom below the crystal."]}, "run_times": {"this_property": ["r²SCAN single point with electric field gradients (4 atoms, 12,800 k-points): 44 s on 4 vCPUs (Intel Xeon).", "r²SCAN single point with electric field gradients on a coarser k-mesh as a check (4 atoms, 5,400 k-points): 31 s on 4 vCPUs (Intel Xeon).", "r²SCAN single point (4 atoms, 2,700 k-points): 33 s on 4 vCPUs (Intel Xeon).", "Together these used 7.2 vCPU-minutes."]}}